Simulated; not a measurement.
{"material": "amorphous SiO₂/largely crystalline HfO₂ with an oxide layer of 75% Ba and 25% Sc", "family": "dipole layers between amorphous silica and largely crystalline hafnia", "design": {"dopant": "Ba", "codopant": "Sc", "share": 25}, "added_cations_1e14_per_cm2": {"Ba": 5.44, "Sc": 1.81}, "method": "Learned potentials made this structure. NEP89 quenched the two films, and PET-MAD relaxed them, and then, with every mass set to 25 u, melted the middle of the stack at 5000 K, held it at 3200 K for 4.5 ps, cooled it to 1400 K in 9 ps and then to 100 K, and relaxed it. r²SCAN at 500 eV (PAW, Γ point, dipole correction) then relaxed it for up to 12 steps, towards 0.12 eV/Å. Atoms tagged 0 stayed where the potentials put them, and those tagged 2 moved as one body. The undoped stacks' and crystalline oxides' values were calculated beforehand in the DFT code, with the same PAW files. A threshold shift is the vacuum step of a blank, which is the same stack with a layer of HfO₂, less this stack's.", "check_against_measurements": "This method missed its check: for six elements, differences between mean shifts were 0.32 V off, where 0.25 was allowed and predicting no change gives 0.44. That supports a large change's direction, and not its size. The other quantities are unchecked. No measured shift was compared for Ba. Measured with Sc alone, in other stacks: −0.05 V for a whole film of its oxide, with fixed charge taken out (Adachi et al., ECS Transactions 11(4), 157, 2007).", "limits": "There is no silicon channel, gate metal or fixed charge, and the layer was put at the interface by hand. The potentials have no explicit long-range electrostatics. PET-MAD's energies favour large dipoles more than r²SCAN's do, so it probably exaggerates differences between layers. The slab's free faces can set its gap. The melt's height is fixed by an assumed volume for each oxide, which the added thickness mostly repeats.", "note": "This is one small glass. Its step scatters from glass to glass by 0.6 to 1.2 V, depending on the layer, so only the mean of many is a prediction. A state's shares are as the DFT code divides it among the atoms, and another division would give other shares.", "zero_of_the_shifts": "The blank only adds HfO₂ to HfO₂, which should shift nothing, yet its vacuum step lies 0.26 ± 0.05 V from that of the stack with no layer, for an unknown cause. So the zero of these shifts is unsure by about that much, and those from the blank were mostly more negative than the measured ones.", "threshold_shift_of_all_cells_V": {"mean": -1.13, "standard_error": 0.088, "cells": 126, "mean_from_the_stack_with_no_layer": -0.873}, "r2SCAN": {"vacuum_step_hafnia_less_silica_eV": -0.71, "slab_gap_eV": 4.008, "highest_filled_state_shares": {"O": 0.96, "Si": 0.0, "Hf": 0.04, "Sc": 0.0, "Ba": 0.0}, "lowest_empty_state_shares": {"O": 0.59, "Si": 0.04, "Hf": 0.23, "Sc": 0.04, "Ba": 0.1}, "threshold_shift_V": -1.289, "largest_force_left_eV_per_angstrom": 0.091, "dopants": {"Ba": {"effective_coordination_number": 5.37, "oxygen_bond_angstrom": 2.728, "share_of_its_oxygens_on_Si": 0.28, "share_of_its_oxygens_on_Hf": 0.72}, "Sc": {"effective_coordination_number": 4.72, "oxygen_bond_angstrom": 2.057, "share_of_its_oxygens_on_Si": 0.1, "share_of_its_oxygens_on_Hf": 0.9}}, "Si_O_Si_bridges": 47, "oxygens_on_one_Si": 3, "O_O_bonds": 0}, "HSE06_on_that_structure": {"vacuum_step_hafnia_less_silica_eV": -0.799, "slab_gap_eV": 5.016}, "structure_from_the_learned_potentials": {"cell_angstrom": [10.5, 10.5, 29.0], "elements": "O O O O Si O O Si O O O Si O O Si O O Si O O O O O O O O O O Si O Si O Si O O Si O Si O O O O Si O Si O O Si O O Si Si Si O O Si O O O O O Si Si O Si Si O Si Si Si O O O O O O O O O O O Hf Hf O Hf Hf O O O O O O O O O O O O O Hf O Hf O Hf O O O Hf O O O O Hf O O O O O Hf O Hf O Hf Hf Hf Hf Hf Hf Hf Hf O O O Hf Hf O O Hf O O O Hf O Hf Sc Sc O O Ba O O Ba O O Ba Ba O Ba O Ba O", "tags": "10111101010011110011001101001001100010001001010101010111000000010100100111211111222121211122212122222212121112221111221211211111212212222222111211111111111111111", "positions_angstrom": [[1.345, 2.1, 9.471], [8.316, 8.392, 5.214], [4.888, 7.173, 10.878], [2.086, 0.75, 11.641], [1.613, 2.222, 11.05], [0.193, 2.702, 11.663], [6.318, 6.711, 5.035], [4.166, 3.591, 10.255], [1.421, 1.264, 5.289], [6.51, 0.757, 10.122], [6.534, 1.057, 5.714], [5.37, 5.598, 5.727], [5.889, 1.393, 12.705], [4.02, 4.813, 9.205], [9.014, 9.549, 11.062], [9.502, 0.738, 10.267], [9.181, 1.003, 5.355], [1.27, 0.757, 8.586], [7.965, 10.302, 12.105], [8.044, 2.409, 11.598], [0.269, 9.429, 5.49], [5.67, 9.144, 5.522], [8.742, 7.961, 11.83], [3.376, 7.468, 8.903], [2.613, 5.385, 7.33], [6.981, 6.006, 11.849], [7.86, 4.992, 7.891], [8.038, 2.604, 7.072], [5.375, 5.88, 11.801], [3.978, 0.631, 5.49], [2.709, 4.539, 5.946], [9.089, 6.035, 9.994], [3.864, 8.254, 10.255], [3.137, 3.019, 6.243], [5.168, 0.045, 7.787], [8.206, 8.943, 8.114], [1.413, 9.915, 9.446], [0.126, 0.5, 5.872], [1.202, 4.577, 5.353], [2.591, 0.856, 7.659], [2.824, 3.302, 11.251], [9.595, 8.329, 7.535], [6.825, 8.054, 5.796], [4.374, 9.781, 10.039], [2.78, 1.459, 6.158], [4.447, 2.108, 9.587], [8.992, 4.563, 5.552], [8.555, 6.37, 11.55], [10.44, 6.802, 5.561], [5.199, 4.294, 11.291], [10.389, 5.257, 6.034], [1.533, 9.796, 11.053], [3.793, 6.082, 8.171], [9.379, 5.537, 12.647], [9.36, 3.487, 9.515], [7.018, 1.084, 11.654], [3.939, 5.173, 5.058], [8.042, 10.459, 7.548], [7.034, 8.044, 7.425], [0.086, 0.824, 7.485], [4.993, 6.322, 7.127], [9.786, 8.22, 5.92], [7.77, 4.099, 6.542], [8.312, 8.995, 9.691], [9.235, 4.966, 8.761], [5.108, 0.579, 9.334], [6.305, 4.276, 5.883], [5.329, 0.082, 6.164], [9.39, 2.313, 10.647], [7.97, 1.132, 6.437], [10.423, 5.112, 7.669], [2.57, 8.529, 11.281], [0.419, 9.582, 16.825], [2.193, 4.903, 14.705], [5.868, 7.15, 23.911], [0.087, 3.137, 15.539], [4.214, 0.438, 20.075], [7.15, 2.626, 16.568], [6.614, 7.541, 15.778], [0.926, 5.056, 18.123], [8.63, 1.898, 22.148], [1.91, 8.895, 23.537], [4.497, 0.147, 22.438], [9.543, 1.316, 17.931], [9.744, 3.648, 22.438], [7.579, 0.705, 16.892], [5.909, 5.393, 21.955], [0.728, 8.019, 14.361], [8.311, 9.145, 17.69], [1.841, 2.226, 17.317], [8.31, 7.144, 23.963], [3.058, 0.146, 23.962], [3.382, 5.397, 22.15], [7.097, 0.959, 18.932], [0.617, 7.148, 23.909], [7.11, 3.387, 19.778], [5.868, 3.646, 23.913], [0.66, 8.894, 21.952], [3.058, 3.646, 23.965], [1.91, 5.396, 23.537], [8.309, 0.146, 23.961], [7.162, 8.895, 23.538], [6.066, 10.428, 15.852], [1.911, 1.894, 23.537], [4.696, 6.749, 20.334], [0.659, 5.397, 21.951], [9.455, 0.26, 20.326], [1.622, 4.126, 16.512], [4.586, 3.721, 20.31], [3.381, 1.898, 22.149], [8.632, 8.896, 22.148], [8.63, 5.397, 22.147], [7.307, 7.329, 17.679], [3.561, 4.593, 16.888], [4.638, 2.174, 17.979], [3.516, 7.727, 15.396], [8.309, 3.648, 23.965], [5.908, 1.888, 21.955], [6.042, 5.344, 19.909], [0.658, 1.887, 21.953], [5.485, 3.74, 16.944], [10.395, 7.634, 19.408], [7.161, 1.894, 23.539], [5.059, 8.782, 16.288], [1.836, 9.072, 15.525], [5.543, 1.924, 19.787], [8.718, 2.048, 19.664], [0.246, 1.247, 16.142], [4.496, 3.647, 22.441], [10.158, 9.589, 18.8], [3.058, 7.146, 23.963], [5.909, 8.894, 21.955], [3.34, 9.784, 17.0], [9.747, 0.147, 22.436], [7.161, 5.396, 23.539], [3.381, 8.896, 22.148], [0.618, 3.648, 23.907], [4.496, 7.148, 22.438], [5.868, 0.147, 23.911], [0.617, 0.146, 23.909], [5.495, 8.254, 18.08], [9.708, 5.801, 18.962], [1.478, 10.371, 19.124], [9.747, 7.147, 22.436], [3.033, 0.756, 18.256], [3.984, 5.672, 15.012], [9.78, 3.76, 20.107], [8.941, 6.153, 17.237], [8.253, 3.565, 14.182], [0.096, 9.422, 11.637], [6.068, 5.408, 17.845], [3.947, 1.985, 13.928], [5.325, 4.058, 15.005], [1.686, 0.444, 14.88], [2.985, 8.182, 19.415], [8.715, 8.652, 14.445], [8.956, 0.7, 15.381], [1.931, 3.466, 20.021], [7.77, 6.41, 19.596], [1.331, 6.267, 12.699], [4.479, 6.019, 13.113]]}, "structure_after_r2SCAN": {"cell_angstrom": [10.5, 10.5, 29.0], "elements": "O O O O Si O O Si O O O Si O O Si O O Si O O O O O O O O O O Si O Si O Si O O Si O Si O O O O Si O Si O O Si O O Si Si Si O O Si O O O O O Si Si O Si Si O Si Si Si O O O O O O O O O O O Hf Hf O Hf Hf O O O O O O O O O O O O O Hf O Hf O Hf O O O Hf O O O O Hf O O O O O Hf O Hf O Hf Hf Hf Hf Hf Hf Hf Hf O O O Hf Hf O O Hf O O O Hf O Hf Sc Sc O O Ba O O Ba O O Ba Ba O Ba O Ba O", "tags": "10111101010011110011001101001001100010001001010101010111000000010100100111211111222121211122212122222212121112221111221211211111212212222222111211111111111111111", "positions_angstrom": [[1.365, 2.108, 9.46], [8.316, 8.392, 5.214], [5.0, 7.166, 10.781], [2.135, 0.746, 11.602], [1.654, 2.212, 11.037], [0.231, 2.693, 11.655], [6.318, 6.711, 5.035], [4.21, 3.587, 10.231], [1.421, 1.264, 5.289], [6.579, 0.783, 10.07], [6.534, 1.057, 5.714], [5.37, 5.598, 5.727], [5.86, 1.356, 12.606], [4.017, 4.82, 9.204], [9.05, 9.569, 11.046], [9.547, 0.742, 10.242], [9.181, 1.003, 5.355], [1.27, 0.757, 8.586], [8.011, 10.328, 12.088], [8.086, 2.407, 11.594], [0.269, 9.429, 5.49], [5.67, 9.144, 5.522], [8.795, 7.998, 11.813], [3.388, 7.476, 8.891], [2.613, 5.385, 7.33], [7.14, 5.953, 11.708], [7.86, 4.992, 7.891], [8.038, 2.604, 7.072], [5.539, 5.883, 11.702], [3.978, 0.631, 5.49], [2.709, 4.539, 5.946], [9.185, 6.073, 9.949], [3.938, 8.255, 10.228], [3.137, 3.019, 6.243], [5.168, 0.045, 7.787], [8.206, 8.943, 8.114], [1.43, 9.911, 9.438], [0.126, 0.5, 5.872], [1.202, 4.577, 5.353], [2.591, 0.856, 7.659], [2.871, 3.298, 11.232], [9.595, 8.329, 7.535], [6.825, 8.054, 5.796], [4.449, 9.781, 10.039], [2.78, 1.459, 6.158], [4.482, 2.11, 9.56], [8.992, 4.563, 5.552], [8.704, 6.406, 11.517], [10.44, 6.802, 5.561], [5.268, 4.288, 11.239], [10.389, 5.257, 6.034], [1.584, 9.786, 11.045], [3.793, 6.082, 8.171], [9.602, 5.627, 12.594], [9.368, 3.493, 9.518], [7.051, 1.088, 11.625], [3.939, 5.173, 5.058], [8.042, 10.459, 7.548], [7.034, 8.044, 7.425], [0.086, 0.824, 7.485], [4.993, 6.322, 7.127], [9.786, 8.22, 5.92], [7.77, 4.099, 6.542], [8.324, 9.01, 9.686], [9.235, 4.966, 8.761], [5.158, 0.586, 9.331], [6.305, 4.276, 5.883], [5.329, 0.082, 6.164], [9.419, 2.31, 10.636], [7.97, 1.132, 6.437], [10.423, 5.112, 7.669], [2.64, 8.528, 11.25], [1.021, 9.741, 16.722], [2.711, 5.027, 14.669], [6.578, 7.32, 23.833], [0.664, 3.281, 15.445], [4.864, 0.597, 19.986], [7.729, 2.792, 16.512], [7.191, 7.688, 15.715], [1.513, 5.23, 18.067], [9.34, 2.068, 22.071], [2.62, 9.065, 23.459], [5.206, 0.317, 22.36], [10.166, 1.48, 17.855], [10.454, 3.818, 22.36], [8.193, 0.863, 16.851], [6.618, 5.563, 21.877], [1.292, 8.183, 14.267], [8.928, 9.335, 17.602], [2.438, 2.374, 17.209], [9.019, 7.314, 23.885], [3.768, 0.316, 23.884], [4.091, 5.567, 22.072], [7.746, 1.124, 18.882], [1.327, 7.318, 23.831], [7.761, 3.555, 19.677], [6.578, 3.816, 23.835], [1.37, 9.064, 21.874], [3.768, 3.816, 23.887], [2.619, 5.566, 23.459], [9.019, 0.316, 23.884], [7.872, 9.065, 23.461], [6.737, 10.567, 15.786], [2.62, 2.064, 23.46], [5.36, 6.913, 20.255], [1.368, 5.567, 21.873], [10.121, 0.417, 20.247], [2.165, 4.271, 16.471], [5.252, 3.892, 20.238], [4.091, 2.067, 22.071], [9.342, 9.065, 22.07], [9.339, 5.567, 22.069], [7.899, 7.527, 17.613], [4.117, 4.72, 16.819], [5.245, 2.358, 17.922], [4.093, 7.879, 15.35], [9.019, 3.818, 23.887], [6.618, 2.058, 21.877], [6.684, 5.496, 19.831], [1.368, 2.057, 21.875], [6.078, 3.921, 16.86], [11.014, 7.806, 19.358], [7.871, 2.064, 23.461], [5.656, 8.968, 16.191], [2.423, 9.24, 15.417], [6.186, 2.084, 19.705], [9.381, 2.212, 19.613], [0.824, 1.399, 16.064], [5.205, 3.817, 22.364], [10.784, 9.752, 18.718], [3.768, 7.316, 23.885], [6.619, 9.064, 21.877], [3.95, 10.011, 16.851], [10.456, 0.317, 22.358], [7.871, 5.566, 23.462], [4.091, 9.066, 22.07], [1.328, 3.818, 23.829], [5.206, 7.318, 22.36], [6.578, 0.317, 23.833], [1.327, 0.316, 23.831], [6.092, 8.468, 17.989], [10.306, 5.99, 18.894], [2.104, 10.526, 18.999], [10.456, 7.317, 22.358], [3.655, 0.951, 18.152], [4.497, 5.848, 14.995], [10.44, 3.92, 20.037], [9.56, 6.38, 17.169], [8.726, 3.577, 14.148], [0.14, 9.452, 11.645], [6.657, 5.588, 17.759], [4.134, 2.385, 13.852], [5.904, 4.273, 14.934], [2.236, 0.612, 14.759], [3.683, 8.453, 19.399], [9.261, 8.834, 14.41], [9.532, 0.89, 15.295], [2.619, 3.752, 19.972], [8.381, 6.594, 19.508], [1.641, 6.271, 12.721], [4.694, 6.066, 13.029]]}, "run_times": ["melt and quench of 2 cells with the learned potential PET-MAD, 64 runs (161 atoms): 2,143 to 4,355 s each on 4 vCPUs (AMD EPYC, Intel Xeon).", "r²SCAN relaxation, 127 runs (161 atoms): 105 to 1,159 s each on 16 vCPUs (AMD EPYC, Intel Xeon).", "HSE06 single point, 4 runs (161 atoms): 403 to 1,160 s each on 16 vCPUs (AMD EPYC, Intel Xeon)."]}